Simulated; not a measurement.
{"formula": "Ca2ZnN2", "space_group": "I4/mmm", "property": "point defect", "of": {"defect": "Li on Zn's site"}, "method": {"name": "r²SCAN supercell at one k-point, searched from several starting structures in PBEsol, corrected for its size, and set against HSE06's band edges", "program": "VASP 6.6.1, with our DFT code for the band edges and the permittivity, and pydefect 0.10.1 for the correction", "known_error": "Twenty-four acceptors' levels were 0.26 eV from measured ones on average, and mostly too deep; formation energies were 0.5 eV off for Schottky and Frenkel pairs, nearly all in halides, and a like calculation of neutral oxygen vacancies was 0.8 eV off."}, "notes": ["Charges from +1 to −1 were calculated, in a supercell of 60 atoms whose images lie 10.1 Å apart. There, at one mean-value k-point, away from Γ, VASP relaxed six defect structures with PBEsol, and then, with r²SCAN, the best at each charge that the defect held. A relaxation stops, often at its first step in the second functional, once it is predicted to gain under 4 meV more in the first or 8 meV in the second, and that gain is counted. One that runs out of steps may have up to 50 meV left. The size correction (after Kumagai and Oba) uses a static permittivity of 14.0 to 14.1 by axis.", "N₂ is taken as no richer than at 1000 K and 1 bar, and all else is at 0 K.", "Only the nearest neighbours are listed, so longer bonds may be left out."], "values": {"host_band_gap_eV": 1.65, "stable_charges": [0, -1], "transition_levels": [{"charges": "0/-1", "above_valence_band_eV": 0.07, "below_conduction_band_eV": 1.57, "kind": "shallow acceptor"}], "formation_energy_with_fermi_level_at_valence_band_top_eV": {"0": 1.67, "-1": 1.74}, "formation_energy_with_fermi_level_in_mid_gap_eV": 0.92, "growth_for_these_energies": {"favours_the_defect": "most", "chemical_potentials_from_elements_at_0_K_eV": {"Li": -0.4, "Zn": -0.48}, "in_equilibrium_with": ["N₂ gas at 1000 K and 1 bar", "solid Ca₃N₂ from the Materials Project", "solid LiCaN from the Materials Project"]}}, "structure": {"cell": {"a": 3.571, "c": 12.503}, "sites": [["Ca", "4e", 0, 0, 0.3369], ["Zn", "2a", 0, 0, 0], ["N", "4e", 0, 0, 0.1456]], "relaxed_in": "r²SCAN", "starting_structure": "a measured one from the Crystallography Open Database"}, "ground_state": {"method": "r²SCAN", "program": "our DFT code", "energy_above_hull_meV_per_atom": 0, "magnetic_order": "none"}, "notes_on_the_results": {"notes": ["Aligned by the mean electrostatic potential, HSE06's valence-band top lies 0.48 eV below r²SCAN's, and its conduction-band bottom 0.15 eV above r²SCAN's, whose gap is 1.01 eV with the supercell's settings. Unless it is said below, a deep level stays put while those edges move, so its depth changes by that edge's shift.", "The level (0/−1) is shallow: no deeper state of its hole was found by a search that began in PBEsol, and a hydrogen-like model with a calculated band mass of 1.1 free-electron masses binds it by roughly 0.074 eV.", "At a charge of −1, it has 2 N at 1.90 Å, where Zn had 2 N at 1.82 Å.", "The remaining notes are on the crystal's structure and ground state.", "At its size, the gap in r²SCAN is typically 20 to 40% too narrow, by our tests, and can be under half the real one."]}, "run_times": {"this_property": ["Our DFT code, r²SCAN single point (5 atoms, 147 k-points): 5 s on 4 vCPUs (AMD EPYC).", "Our DFT code, HSE06 single point with band energies (5 atoms, 243 k-points, bands at 4 k-points): 34 s on 16 vCPUs (AMD EPYC).", "Our DFT code, r²SCAN single point with band energies (5 atoms, 243 k-points, bands at 4 k-points): 5 s on 4 vCPUs (AMD EPYC).", "Our DFT code, r²SCAN DFPT Γ-point phonons, permittivity and Born charges with their ground state (5 atoms, 288 k-points, further k-points of its own for the field's response): 30 s on 4 vCPUs (Intel Xeon 6975P-C).", "pydefect, finite-size charge corrections, 6 runs: 2 to 3 s each on 4 vCPUs (Intel Xeon), summing to 16 s.", "Its runs, timed or not, include those on the perfect crystal, and any on an element, but not those behind its hull of competing phases."]}}